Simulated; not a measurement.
{"formula": "NaTa3O8", "space_group": "Ibam", "property": "point defect", "of": {"defect": "C on O's site", "site": ["O", "16k", 0.1947, 0.358, 0.2968]}, "method": {"name": "HSE06 supercell at one k-point, with the atoms held where r²SCAN left them after a search in PBEsol, and corrected for its size", "program": "VASP 6.6.1, with our DFT code for the band gap and the permittivities, and pydefect 0.10.1 for the correction"}, "notes": ["VASP then ran HSE06 on seven of the defect's structures and on the perfect cell, with the atoms held. Those are the states that were stable in r²SCAN or might become so, and the hybrid hasn't tested any other charge. The valence-band top is the perfect cell's highest level, moved by r²SCAN's step from its k-point to the true top, and the gap of 4.2 eV is HSE06's by our DFT code. These values leave out spin–orbit coupling, which hardly changes the ground state's gap.", "In such a compound of Ta, HSE06's gap may be too wide as well as too narrow, and the levels' depths err with it.", "The remaining notes are on the crystal's structure and ground state.", "A real form can lie above another if it is made at high pressure or temperature. DFT can also misrank two forms, as r²SCAN puts rutile above anatase, and hcp Co above bcc.", "In a wide-gap oxide of Ti, V, Nb, Ta, Mo or W, the gap in r²SCAN is typically 0 to 15% below the measured edge of absorption, by our tests."], "caution": "Some of these results are doubtful; see the notes after them.", "values": {"host_band_gap_eV": 4.23, "stable_charges": [4, 2, 0, -2], "further_charges_may_be_stable": true, "transition_levels": [{"charges": "+4/+2", "above_valence_band_eV": 2.94, "below_conduction_band_eV": 1.29}, {"charges": "+2/0", "above_valence_band_eV": 3.04, "below_conduction_band_eV": 1.19}, {"charges": "0/-2", "above_valence_band_eV": 3.24, "below_conduction_band_eV": 0.99}]}, "structure": {"cell": {"a": 7.244, "b": 10.411, "c": 7.024}, "sites": [["Na", "4a", 0, 0, 0.25], ["Ta", "4b", 0.5, 0, 0.25], ["Ta", "8j", 0.2395, 0.2628, 0], ["O", "8j", 0.0112, 0.8272, 0], ["O", "8j", 0.115, 0.4298, 0], ["O", "16k", 0.1947, 0.358, 0.2968]], "relaxed_in": "r²SCAN", "starting_structure": "a measured one from the Crystallography Open Database"}, "ground_state": {"method": "r²SCAN", "program": "our DFT code", "energy_above_hull_meV_per_atom": 8, "magnetic_order": "none"}, "notes_on_the_results": {"notes": ["Charges from +4 to −2 were calculated, in a supercell of 96 atoms whose images lie 10.1 Å apart. There, at one mean-value k-point, away from Γ, VASP relaxed 25 defect structures with PBEsol, and then, with r²SCAN, the best at each charge that the defect held. A relaxation stops, often at its first step in the second functional, once it is predicted to gain under 4 meV more in the first or 8 meV in the second, and that gain is counted. One that runs out of steps may have up to 50 meV left. The size correction (after Kumagai and Oba) uses a static permittivity of 22 to 74 by axis. Of three sites it is on the one that is lowest at a charge of −2, by 0.19 and 0.49 eV in PBEsol. Its other charges were started only there, and on another site its levels may differ.", "As the Fermi level rises through the gap, the defect's charge goes from +4 to +2, then 0, then −2. (+4/+2) lies 2.94 eV above the valence-band top and 1.29 eV below the conduction-band bottom. It takes more than one electron at once (negative U), and there the charge +3 lies 0.26 eV higher. (+2/0) lies 3.04 eV above the valence-band top and 1.19 eV below the conduction-band bottom. It takes more than one electron at once (negative U), and there the charge +1 lies 0.18 eV higher. (0/−2) lies 3.24 eV above the valence-band top and 0.99 eV below the conduction-band bottom. It takes more than one electron at once (negative U), and there the charge −1 lies 0.40 eV higher.", "Counting from the valence-band top, the study from r²SCAN's energies, in the same gap, has (+4/+2) at 2.79 eV; (+2/0) at 2.95 eV; (0/−2) at 3.14 eV.", "At a charge of −2, it has 3 Ta at 1.94 to 2.13 Å and 1 O at 2.32 Å, where O had 3 Ta at 1.96 to 2.33 Å and 1 O at 2.29 Å. At a charge of 0, it has 1 O at 1.41 Å and 3 Ta at 1.96 to 2.27 Å, where O had 3 Ta at 1.96 to 2.33 Å and 1 O at 2.29 Å, and lies 0.4 Å off the site. At a charge of +2, it has 2 O at 1.43 to 1.48 Å and 2 Ta at 2.14 to 2.31 Å, where O had 3 Ta at 1.96 to 2.33 Å and 1 O at 2.29 Å (of which 1 Ta is now 3.26 Å away and 1 O is now 2.98 Å away), and lies 1.4 Å off the site, and one Ta atom has moved 0.8 Å away from the defect's site. At a charge of +4, it has 2 O at 1.30 Å and 1 Ta at 2.20 Å, where O had 3 Ta at 1.96 to 2.33 Å and 1 O at 2.29 Å (of which 2 Ta are now 2.62 to 2.88 Å away and 1 O is now 2.57 Å away), and lies 0.9 Å off the site, and one O atom has moved 1.8 Å towards the defect's site.", "No charge more positive than +4 was calculated, though it may reach one, so a level may be missing. Only the nearest neighbours are listed, so longer bonds may be left out.", "The remaining notes are on the crystal's structure and ground state.", "The crystal lies 8 meV per atom above another structure of this formula, one built by analogy with a form of LiTa₃O₈, in space group C2/c."], "on_the_method": {"known_error": "Only two deep acceptors' levels were checked, which were 0.06 and 0.13 eV deeper than measured."}}, "run_times": {"this_property": ["Our DFT code, r²SCAN single point (24 atoms, 48 k-points): 17 s on 4 vCPUs (Intel Xeon Platinum 8488C).", "Our DFT code, HSE06 single point with band energies (24 atoms, 3×3×3 k-mesh, bands at 3 k-points): 69 s on 16 vCPUs (Intel Xeon).", "Our DFT code, r²SCAN single point with band energies (24 atoms, 4×4×4 k-mesh, bands at 4 k-points): 18 s on 4 vCPUs (Intel Xeon).", "Our DFT code, r²SCAN DFPT Γ-point phonons, permittivity and Born charges with their ground state (24 atoms, 48 k-points, further k-points of its own for the field's response): 2.7 min on 4 vCPUs (Intel Xeon 6975P-C).", "pydefect, finite-size charge corrections, 33 runs: 2 to 3 s each on 4 vCPUs (AMD EPYC), summing to 78 s.", "Its runs, timed or not, include those on the perfect crystal, and the semilocal search for the defect's structures."]}}